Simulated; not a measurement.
{"fragment": "SiHI2", "formula": "SiHI2", "covered_by": "C6H6*, 3 in the cell, or 1.7 a nm²", "abbreviations": {"C6H6": "benzene, C6H6"}, "face": "C54-TiSi₂(111)", "about": "Part of a network of reactions for the thermal atomic layer deposition of TiSi2 on itself. The slab was cut from the crystal at rev-vdW-DF2's lattice (a = 4.805, b = 8.267, c = 8.541 Å), and is 6.9 Å thick, with its lowest 42% of atoms held and Si outermost. In rev-vdW-DF2 it had the lowest surface energy of 26 endings of 9 low-index faces that aren't polar, each in its smallest cell, at chemical potentials midway between those of the film's equilibria with its two neighbouring solids. In rev-vdW-DF2's tests of this slab with Cl, CO and an adatom, a finer k-mesh than the energies' moved an energy of adsorption by up to 0.01 eV (1.1%), a wider cell (where the site was the same) by 0.006 eV (0.5%), and more held layers by 0.04 eV (3.5%), where the percentages are of those energies' mean size. The film is taken to be this form of the crystal, though it may grow in another, or be amorphous.", "method": "Plane-wave PAW DFT in our DFT code. rev-vdW-DF2 made the structures and vibrations, from starts that learned potentials proposed, and r²SCAN+rVV10, optB88-vdW and RPBE are single points on those structures. optB88-vdW is close kin to rev-vdW-DF2, so their agreement shows little. RPBE has no dispersion, so it binds large fragments too weakly, to the slab and to each other. A star marks what is adsorbed. Energies are electronic, with no zero-point energy unless they say so. PET-MAD ran with D3 dispersion. The slab is Ti32Si64, with its lowest 40 atoms held, in a cell of 1.82 nm² by 25 Å, with a dipole correction. Its k-mesh is 2×2 shifted for structures and 2×2 shifted for energies, which are extrapolated from a Gaussian smearing of 0.2 eV. Each energy had a search for lower electronic states. rev-vdW-DF2's also tested for a magnet, and the other methods have spin only where it found one. In a bond or a structure the slab's atoms are marked (s) and the layer's (l), and z is from the slab's highest atom under the layer alone. Atoms count as bonded within 1.22 times the sum of their covalent radii plus 0.1 Å, and hollows of different stacking aren't told apart. Wavenumbers are with the slab held still, so by the reduced mass the stretch of a bond to one of its atoms is too low, by up to about half where that atom is much the lighter. The layer is held still too, so the stretch of a heavy atom's bond to one of its light atoms can be several times too low. The layer's copies are spectators, and whatever the equation names is added to them. Every structure has that same count, which stay whole on the slab but are arranged anew, and its energy is taken against the layer alone, as its own search arranged it, which needn't be the lowest way. What is added can squeeze the spectators into the rest of a small cell, which can cost more than on a wide face at this coverage. Only a metal atom that is added, bare or in a complex, may bond to spectators, and not if one of its ligands is their like. Any other bond to one counts as another species, and so as another step. Whether such a layer would form, or last at a process's temperature, isn't tested here.", "the_layer_alone_in_rev-vdW-DF2": {"copies_by_their_bonds": {"no bond to the slab": 3}}, "known_errors": ["Against 9 binding energies of H, O and small molecules on Ru, Rh and Ir, derived from measurements, the mean absolute error was 0.33 eV (29% of the mean size) in rev-vdW-DF2, 0.49 (43%) in r²SCAN+rVV10, 0.33 (29%) in optB88-vdW and 0.29 (25%) in RPBE. In rev-vdW-DF2, all of them were too strong. RPBE's error is mostly that of NH₃ and two alkanes, which it binds too weakly or not at all. In rev-vdW-DF2, 7 differences between them of over 0.2 eV (0.61 on average) were 25% off, and 100% had the right sign. So rev-vdW-DF2 missed our pass mark (0.2 eV and 25%, with differences under 50% off and 85% right in sign). Trends between faces are barely tested. No measured case had a halogen, a precursor or a large ligand, or was on Mo or a compound.", "That check is of clean faces. Among spectators only two values were checked, water's binding among O on Ru and CO's barrier to burning among O on Rh (with 0.44 of a layer, against the measured 0.5), and the mean absolute error was 0.18 eV (20% of the mean size) in rev-vdW-DF2, 0.33 (37%) in r²SCAN+rVV10, 0.18 (21%) in optB88-vdW and 0.27 (30%) in RPBE. These are too few for a pass.", "A lower arrangement may exist. A fragment that is no step's reactant has seldom had such a start.", "Of 161 random states and tops on covered faces, a search twice as long from another seed found one lower by over 0.1 eV for 29 (18%), by 1.12 eV at most, and only a higher one for 25. It found one for 1 of the 2 that had none.", "In 14 random cases with no spin in the narrower cells, VASP's r²SCAN+rVV10 gave the saddles' heights over their two ends within 0.008 eV of this program's on average (1.0% of their mean size), and 0.04 eV at worst."], "search": "The learned potential PET-MAD relaxed 72 starts, and then 32 changes to the lowest. Some were set aside, as it broke up (14 starts); it bonded to a spectator (9 starts). Another learned potential relaxed the lowest again. DFT relaxed 4 of the proposed structures.", "reaction": "2 HI(g) + SiH4(g) → SiHI2* + 2.5 H2(g)", "its_energy_eV": {"covered": {"rev-vdW-DF2": -2.75, "r²SCAN+rVV10": -2.72, "optB88-vdW": -2.83, "RPBE": -1.45, "range": "1.38 eV, 57% of their mean size (0.11 eV without RPBE)", "signs": "agree"}, "clean": {"rev-vdW-DF2": -2.48, "r²SCAN+rVV10": -2.45, "optB88-vdW": -2.49, "RPBE": -1.47}}, "rise_from_the_clean_face_eV": {"rev-vdW-DF2": -0.27, "r²SCAN+rVV10": -0.27, "optB88-vdW": -0.35, "RPBE": 0.02, "range": "0.37 eV, 163% of their mean size (0.08 eV without RPBE)", "signs": "too near zero to tell"}, "in_rev-vdW-DF2": {"bonded": "Si to 2 Si and 1 Ti", "bonded_on_the_clean_face": "I to 1 Si; Si to 1 Si and 1 Ti", "bonds_to_the_slab_Å": {"Si2–Ti(s)": [2.57], "Si2–Si(s)": [2.77, 2.87]}, "own_bonds_Å": {"I1–Si2": 2.64, "Si2–H3": 1.51, "Si2–I4": 2.59}, "bader_charge_e": -0.51, "bader_charges_e": {"I1": -0.45, "Si2": 1.04, "H3": -0.64, "I4": -0.47}, "work_function_eV": {"the_layer_alone": 4.35, "with_it": 4.83}, "wavenumbers_cm-1": "22 29 32 55 66 87 210 244 280 647 690 2053", "to_the_nearest_spectators_Å": ["I4–H(l) 3.24", "I4–H(l) 3.25", "I4–H(l) 3.44"], "structure_Å": "I1 0.00 0.00 2.74; Si2 -2.34 0.02 1.51; H3 -2.90 -1.22 2.15; I4 -3.49 1.78 3.03; Ti(s) -2.31 0.66 -0.97; Si(s) -1.54 -1.67 -0.66; Si(s) -4.63 0.20 -0.04; H(l) -0.80 3.57 2.86; H(l) -6.22 3.49 3.52; H(l) -6.88 1.21 2.84"}, "notes": ["Some of the clean face's values are from a cell of another width."], "run_times": ["a search for a fragment's layers with the learned potential PET-MAD (192 atoms): 5,663 s on 16 vCPUs (AMD EPYC).", "anneals by molecular dynamics, and relaxations with a learned potential, and not DFT (132 atoms): 143 s on one shared H100.", "relaxations with a learned potential, and not DFT, 2 runs (132 to 136 atoms): 2 to 3 s each on one shared H100.", "rev-vdW-DF2 relaxation of a slab in our DFT code, 8 runs (132 to 136 atoms): 192 to 550 s each on 16 vCPUs (AMD EPYC, Intel Xeon).", "rev-vdW-DF2 single point on a slab in our DFT code, with a search for lower electronic states, 4 runs (132 to 136 atoms): 32 to 376 s each on 16 vCPUs (AMD EPYC, Intel Xeon).", "a search for a fragment's poses with the learned potential PET-MAD (100 atoms): 492 s on 16 vCPUs (AMD EPYC).", "a search for a fragment's poses among spectators with the learned potential PET-MAD (136 atoms): 761 s on 16 vCPUs (AMD EPYC).", "r²SCAN+rVV10 single point on a slab in our DFT code, with a search for lower electronic states, 2 runs (132 to 136 atoms): 106 to 161 s each on 16 vCPUs (AMD EPYC).", "optB88-vdW single point on a slab in our DFT code, with a search for lower electronic states, 2 runs (132 to 136 atoms): 41 to 52 s each on 16 vCPUs (AMD EPYC).", "RPBE single point on a slab in our DFT code, with a search for lower electronic states, 2 runs (132 to 136 atoms): 31 to 50 s each on 16 vCPUs (AMD EPYC).", "rev-vdW-DF2 force constants of an adsorbate by finite differences in our DFT code (136 atoms): 554 s on 16 vCPUs (AMD EPYC)."]}